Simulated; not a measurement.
{"formula": "Cu2HgSnTe4", "space_group": "I-42m", "property": "point defect", "of": {"defect": "Te vacancy"}, "method": {"name": "r²SCAN+rVV10 supercell at one k-point, searched from several starting structures in PBEsol, corrected for its size, and set against HSE06's band edges", "program": "VASP 6.6.1, with our DFT code for the band edges and the permittivity, and pydefect 0.10.1 for the correction", "known_error": "Seven anion vacancies' levels were 0.6 eV from measured ones on average; formation energies were 0.5 eV off for Schottky and Frenkel pairs, nearly all in halides, and a like calculation of neutral oxygen vacancies was 0.8 eV off; those tests had no host whose gap r²SCAN closes."}, "notes": ["Charges from +2 to 0 were calculated, in a supercell of 48 atoms whose images lie 11.6 Å apart. There, at one mean-value k-point, away from Γ, VASP relaxed six defect structures with PBEsol, and then, with r²SCAN+rVV10, the best at each charge that the defect held. A relaxation stops, often at its first step in the second functional, once it is predicted to gain under 4 meV more in the first or 8 meV in the second, and that gain is counted. One that runs out of steps may have up to 50 meV left. The size correction (after Kumagai and Oba) uses a static permittivity of 13.0 to 14.7 by axis, from our DFT code's perturbation theory with r²SCAN. That functional gives this crystal next to no gap, so the permittivity is a rough one, from a coarse k-mesh that avoids the points of high symmetry, and with the response to a field in HSE06.", "The remaining notes are on the crystal's structure and ground state.", "r²SCAN+rVV10 puts Cu's and Ag's filled d levels too high, so such a compound's gap is typically 0.6 to 1.1 eV too narrow, and can close."], "caution": "Some of these results are doubtful; see the notes after them.", "values": {"host_band_gap_eV": 0.39, "stable_charges": [0], "further_charges_may_be_stable": true, "transition_levels": [], "formation_energy_with_fermi_level_at_valence_band_top_eV": {"0": 1.33}, "formation_energy_with_fermi_level_in_mid_gap_eV": 1.33, "growth_for_these_energies": {"favours_the_defect": "most", "chemical_potentials_from_elements_at_0_K_eV": {"Te": -0.22}, "in_equilibrium_with": ["elemental Cu", "solid HgTe from the Materials Project", "solid SnTe from the Materials Project"]}, "opposite_growth": {"chemical_potentials_from_elements_at_0_K_eV": {"Te": -0.07}, "in_equilibrium_with": ["solid HgTe from the Materials Project", "solid Cu₅Sn₂Te₇ from the Materials Project", "solid Sn₄Te₅ (structure by analogy)"], "adds_to_formation_energy_eV": 0.15}}, "structure": {"cell": {"a": 6.22, "c": 12.295}, "sites": [["Cu", "4d", 0, 0.5, 0.25], ["Hg", "2a", 0, 0, 0], ["Sn", "2b", 0, 0, 0.5], ["Te", "8i", 0.2476, 0.2476, 0.3574]], "relaxed_in": "r²SCAN+rVV10", "starting_structure": "a calculated one from the Materials Project"}, "ground_state": {"method": "r²SCAN+rVV10", "program": "our DFT code", "energy_above_hull_meV_per_atom": 2, "magnetic_order": "none"}, "notes_on_the_results": {"notes": ["Aligned by the mean electrostatic potential, HSE06's valence-band top lies 0.36 eV below r²SCAN+rVV10's, and its conduction-band bottom 0.12 eV above r²SCAN+rVV10's, whose bands overlap by 0.10 eV with the supercell's settings. Since its bands meet or nearly do, r²SCAN+rVV10's edges needn't be the same states as HSE06's, so whatever rests on them is rough. Spin–orbit coupling is left out, and may narrow that gap by up to a few tenths of an eV. Unless it is said below, a deep level stays put while those edges move, so its depth changes by that edge's shift.", "The defect is neutral at every Fermi level, with no level in the gap.", "At a charge of 0, its 2 nearest Cu (at first 2.57 Å away) move about 0.6 Å outwards, its nearest Sn (at first 2.80 Å away) moves about 0.7 Å inwards, and its nearest Hg (at first 2.83 Å away) moves about 0.5 Å outwards.", "These energies put the crystal 2 meV per atom above its competing phases of other formulas, which is within the functional's error, so it is taken as level with them, which narrows the chemical potentials' range or fixes them.", "No run was made at a negative charge, since the search stops where PBEsol shows no level of the defect's own for more electrons, so such a state isn't ruled out."]}, "run_times": {"this_property": ["Our DFT code, r²SCAN single point, 2 runs (8 atoms): 10 s (36 k-points) and 32 s (392 k-points) on 4 vCPUs (Intel Xeon).", "Our DFT code, r²SCAN single point with band energies, 2 runs (8 atoms, 200 k-points): 13 s (bands at 100 k-points) and 20 s (bands at 301 k-points) on 16 vCPUs (AMD EPYC).", "Our DFT code, r²SCAN single point with band energies, 2 runs (8 atoms): 13 s (75 k-points, bands at 4 k-points) and 23 s (200 k-points, bands at 7 k-points) on 4 vCPUs (Intel Xeon).", "Our DFT code, HSE06 single point with band energies, 2 runs (8 atoms, 75 k-points): 35 s (bands at 1 k-point) and 80 s (bands at 3 k-points) on 16 vCPUs (AMD EPYC).", "Our DFT code, HSE06 single point (8 atoms, 75 k-points): 46 s on 16 vCPUs (AMD EPYC).", "Our DFT code, r²SCAN DFPT permittivity and Born charges with their ground state, stopped by an error (8 atoms, 32 k-points): 15 s on 16 vCPUs (AMD EPYC).", "Our DFT code, HSE06 DFPT permittivity and Born charges with their ground state (8 atoms, 32 k-points): 32 min on 16 vCPUs (AMD EPYC).", "Our DFT code, r²SCAN DFPT Γ-point phonons with their ground state (8 atoms, 32 k-points): 43 min on 4 vCPUs (Intel Xeon).", "pydefect, finite-size charge corrections, 3 runs: 2 to 3 s each on 4 vCPUs (Intel Xeon), summing to 8 s.", "Its runs, timed or not, include those on the perfect crystal, and any on an element, but not those behind its hull of competing phases."]}}